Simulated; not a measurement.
{"formula": "InV3O8", "space_group": "P1", "property": "Bader charges", "method": {"name": "r²SCAN+U (U = 1 eV on V), with Bader's analysis of the density", "program": "our DFT code", "known_error": "In our tests on over 100 crystals, our DFT code's and VASP's mean charges of an element differed by 0.01 e in the median, and by about 0.3 e at most, in perchlorates, where our DFT code's match a calculation with all the electrons."}, "notes": ["Sites are numbered by element in the order of the structure's list, and are given only where an element's atoms differ by 0.05 e or more.", "A Bader charge is not an oxidation state: in a salt it's usually smaller, and in an alloy it also counts how the atoms share the space.", "Our own script averages the atoms' charges, and gives any maximum of the density on a bond between two like atoms of a non-metal or metalloid to those atoms.", "The remaining notes are on the crystal's structure and ground state.", "r²SCAN+U can choose the wrong magnetic order, or give one to a crystal that really has none.", "A U can give moments to a compound with one d electron that really has none, as it does the metal SrVO₃, and VO₂, whose ions really pair."], "caution": "The crystal's structure or ground state is in some doubt; see the notes after the results.", "structure": {"cell": {"a": 3.83, "b": 6.372, "c": 6.669, "alpha": 73.95, "beta": 89.73, "gamma": 72.76}, "sites": [["In", "1a", 0, 0, 0], ["V", "1a", 0.6109, 0.7723, 0.4014], ["V", "1a", 0.6499, 0.596, 0.9682], ["V", "1a", 0.9169, 0.167, 0.4214], ["O", "1a", 0.0674, 0.8628, 0.3628], ["O", "1a", 0.1934, 0.6276, 0.997], ["O", "1a", 0.4476, 0.1055, 0.3828], ["O", "1a", 0.565, 0.8722, 0.0656], ["O", "1a", 0.6637, 0.6689, 0.7095], ["O", "1a", 0.7458, 0.5009, 0.3748], ["O", "1a", 0.8506, 0.304, 0.0768], ["O", "1a", 0.9428, 0.1143, 0.6791]], "relaxed_in": "r²SCAN+U (U = 1 eV on V)", "starting_structure": "a calculated one from the Alexandria database"}, "values": {"mean_charges_e": {"In": 2.04, "V": 2.25, "O": -1.1}, "charges_of_unlike_sites_e": {"V1": 2.2, "V2": 2.33, "V3": 2.22, "O1": -1.22, "O2": -1.06, "O3": -1.17, "O4": -1.25, "O5": -0.96, "O6": -1.03, "O7": -1.11, "O8": -1.01}, "mean_basin_volumes_Å3": {"In": 11.9, "V": 7.2, "O": 14.1}}, "ground_state": {"method": "r²SCAN+U", "program": "our DFT code", "energy_above_hull_meV_per_atom": 88, "magnetic_order": "ferromagnetic", "kind_of_order_is_decided_in_this_method": false}, "notes_on_the_results": {"notes": ["The remaining notes are on the crystal's structure and ground state.", "The crystal's relaxation began in space group Cm with 12 atoms in the primitive cell, and didn't keep that symmetry."]}, "run_times": {"this_property": ["Our DFT code, r²SCAN+U single point with Bader charges (24 atoms, 144 k-points, spin-polarised): 2.0 min on 16 vCPUs (AMD EPYC)."]}}